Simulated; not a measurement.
{"formula": "RbCaLaBr6", "space_group": "P-31c", "property": "electric field gradients and quadrupole couplings", "method": {"name": "r²SCAN+rVV10", "program": "dft", "known_error": "In our tests on 74 crystals, 83 quadrupole couplings of various elements lay typically 10% from the measured ones, and within 25% four times in five, though small ones can be far off."}, "notes": ["The gradients are for atoms at rest. Vzz is the tensor's principal value of largest size. A coupling is the size of eQVzz/h, for the isotope's tabulated quadrupole moment Q (Stone, IAEA, INDC(NDS)-0833, 2021).", "The remaining notes are on the crystal's structure and ground state.", "The gap of a halide in r²SCAN+rVV10 is typically 25 to 35% too narrow, by our tests."], "values": {"sites": {"Rb": {"Vzz_1e21_V_per_m2": 0.53, "asymmetry": 0.0, "isotope": "87Rb", "quadrupole_coupling_size_MHz": 1.72, "highest_NQR_line_MHz": 0.861}, "Ca": {"Vzz_1e21_V_per_m2": -0.116, "asymmetry": 0.0, "isotope": "43Ca", "quadrupole_coupling_size_MHz": 0.115, "highest_NQR_line_MHz": 0.025}, "La": {"Vzz_1e21_V_per_m2": 0.83, "asymmetry": 0.0, "isotope": "139La", "quadrupole_coupling_size_MHz": 4.11, "highest_NQR_line_MHz": 0.881}, "Br": {"Vzz_1e21_V_per_m2": -5.76, "asymmetry": 0.27, "Vzz_axis": "at 85° to its shortest bond (to Ca)", "isotope": "79Br", "quadrupole_coupling_size_MHz": 43.0, "highest_NQR_line_MHz": 21.8}}}, "structure": {"cell": {"a": 7.597, "c": 14.003}, "sites": [["Rb", "2b", 0, 0, 0], ["Ca", "2c", "1/3", "2/3", 0.25], ["La", "2d", "2/3", "1/3", 0.25], ["Br", "12i", 0.0058, 0.3776, 0.1308]], "relaxed_in": "r²SCAN+rVV10", "starting_structure": "a calculated one from the Alexandria database"}, "ground_state": {"method": "r²SCAN+rVV10", "program": "dft", "energy_above_hull_meV_per_atom": 59, "magnetic_order": "none"}, "notes_on_the_results": {"notes": ["By Löwdin's projections, Br's p orbital along the axis of Vzz holds 1.88 electrons, and the two across it 1.81 each on average. These counts move charge from anions to cations, so they compare only between sites with like neighbours, and to about 0.03 electron. In our tests an imbalance of under 0.2 electron followed the gradient poorly."]}, "run_times": {"this_property": ["r²SCAN+rVV10 single point with electric field gradients (18 atoms, 75 k-points): 13 s on 16 vCPUs (Intel Xeon).", "r²SCAN+rVV10 single point (18 atoms, 75 k-points): 15 s on 16 vCPUs (Intel Xeon).", "Together these used 7.5 vCPU-minutes."]}}